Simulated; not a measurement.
{"formula": "CaPd4Sb2", "space_group": "P4_2/mnm", "property": "Mössbauer parameters", "of": {"nucleus": "121Sb"}, "method": {"name": "r²SCAN", "program": "dft", "known_error": "In our tests its isomer shifts missed 16 measured ones by 0.5 mm/s on average, and its quadrupole couplings missed 83 measured ones of various elements, three of them Sb's, by 10% in the median."}, "notes": ["The parameters are for atoms at rest. Velocities are for the γ ray of 37.13 keV. The coupling is eQVzz, for the ground level's tabulated quadrupole moment Q of −543 mb (Stone, IAEA, INDC(NDS)-0833, 2021).", "The isomer shift is against InSb, from the density at the nucleus by a straight line that is fitted to the measured shifts of 16 sites. In our tests that line put InSb itself at +0.47 mm/s, and not at zero. How well it ranks similar crystals hasn't been tested.", "Spin–orbit coupling is left out, which can move the gradients at and beside Sb. In our tests it moved some heavy elements' by next to nothing, and Bi's in Bi₂Se₃ by over half.", "Where the asymmetry is near 1, the signs and Vzz's axis say little."], "values": {"sites": {"Sb": {"isomer_shift_mm_per_s": 1.46, "quadrupole_coupling_mm_per_s": -3.75, "Vzz_1e21_V_per_m2": 8.56, "asymmetry": 0.94, "Vzz_axis": "at right angles to c"}}}, "structure": {"cell": {"a": 8.085, "c": 4.183}, "sites": [["Ca", "2a", 0, 0, 0], ["Pd", "8i", 0.1556, 0.5871, 0], ["Sb", "4f", 0.2795, 0.2795, 0]], "relaxed_in": "r²SCAN", "starting_structure": "a calculated one from the Alexandria database"}, "ground_state": {"method": "r²SCAN", "program": "dft", "energy_above_hull_meV_per_atom": 27, "magnetic_order": "none"}, "notes_on_the_results": {"notes": ["By Löwdin's projections, Sb's valence shell holds 1.55 s and 3.56 p electrons, of which the p orbital along the axis of Vzz holds 1.11 electrons, and the two across it 1.23 each on average. These counts move charge from anions to cations, so they compare only between sites with like neighbours, and to about 0.03 electron. In our tests an imbalance of under 0.2 electron followed the gradient poorly. In a few test crystals an s electron was worth about −19 mm/s of shift, and a p electron +1."]}, "run_times": {"this_property": ["r²SCAN single point with electric field gradients (14 atoms, 704 k-points): 19 s on 16 vCPUs (AMD EPYC).", "r²SCAN single point with electric field gradients (14 atoms, 350 k-points): 32 s on 4 vCPUs (AMD EPYC).", "r²SCAN single point (14 atoms, 350 k-points): 48 s on 4 vCPUs (AMD EPYC).", "Together these used 10 vCPU-minutes."]}}